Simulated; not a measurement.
{"formula": "Sr5Bi3F", "space_group": "I4/mcm", "property": "relaxed structure and formation energy", "method": {"name": "r²SCAN+rVV10", "program": "dft", "known_error": "On compounds with a large volume per atom in our tests, it missed measured formation enthalpies by 0.06 eV per atom and volumes by 1.7% on average. Its competing phases and elements may have used one too. Put on one zero, their energies agreed within 0.13 meV per atom in nine of ten, but about one magnetic run in fifty ended in another state."}, "notes": ["A learned potential took the relaxation's first steps, and DFT finished it. No distortion of lower symmetry was looked for, except any that an order of spins or orbitals brings, so the crystal may be unstable against one.", "The values with spin–orbit coupling rest on a further run, with no atom moved. All the others leave it out. In our tests on four compounds of Pb, formation energies lay 0.12 eV per atom below measured enthalpies on average without the coupling, and 0.03 below with it.", "The hull is built from a list of measured and predicted phases of these elements, in the same method. Most of those were relaxed by a learned potential and then loosely by DFT, which in a few left the potential's cell as it was.", "Without spin–orbit coupling, which lowers free atoms of Tl, Pb, Bi and Po, the cohesive energy is too high.", "A label such as Sr1 counts that element's sites, in the structure's order.", "The formation energy is relative to fcc Sr (ferromagnetic in r²SCAN+rVV10, unlike the real metal; the moments lower it by about 8 meV per atom), rhombohedral Bi and F₂ molecules.", "Our list of phases has no other structure of this formula, so none was compared.", "Without spin–orbit coupling, the gap in r²SCAN+rVV10 of a compound of Pb, Bi or Po can be far wider than the real one, as it is in PbTe and Bi₂Te₃.", "With spin–orbit coupling a gap in r²SCAN+rVV10 is usually too narrow, so it needn't be nearer the real one than the gap without."], "caution": "Some of these results are doubtful; see the notes after them.", "structure": {"cell": {"a": 9.078, "c": 14.72}, "sites": [["Sr", "4c", 0, 0, 0], ["Sr", "16l", 0.1485, 0.6485, 0.1421], ["Bi", "4a", 0, 0, 0.25], ["Bi", "8h", 0.3449, 0.8449, 0], ["F", "4b", 0, 0.5, 0.25]], "relaxed_in": "r²SCAN+rVV10", "before_relaxation": {"source": "a guess, made by putting other elements into another crystal's structure, and relaxing or resizing it with learned potentials", "space_group": "I4/mcm", "cell": {"a": 9.14, "c": 14.833}, "sites": [["Sr", "4c", 0, 0, 0], ["Sr", "16l", 0.1466, 0.6466, 0.1412], ["Bi", "4a", 0, 0, 0.25], ["Bi", "8h", 0.344, 0.844, 0], ["F", "4b", 0, 0.5, 0.25]]}}, "values": {"formation_energy_eV_per_atom": -1.673, "energy_above_hull_meV_per_atom": 0, "cohesive_energy_eV_per_atom": 3.7, "band_gap_eV": 0.49, "gap_is_direct": true, "least_direct_gap_eV": 0.49, "density_g_per_cm3": 5.94, "volume_Å3_per_atom": 33.69, "magnetic_order": "none", "formation_energy_with_spin_orbit_eV_per_atom": -1.653, "band_gap_with_spin_orbit_eV": 0.0, "dimensions_of_bonding": 3, "is_polar": false, "nearest_neighbours_Å": {"Sr–F": 2.48, "Sr–Bi": 3.28}, "neighbours": {"Sr1": "6 Bi (4 at 3.43 and 2 at 3.68 Å) and 8 Sr at 4.05 Å", "Sr2": "1 F at 2.48 Å, 5 Bi (1 at 3.28, 2 at 3.46 and 2 at 3.81 Å) and 7 Sr at 3.81 to 4.18 Å", "Bi1": "10 Sr (2 at 3.68 and 8 at 3.81 Å)", "Bi2": "8 Sr (2 at 3.28, 2 at 3.43 and 4 at 3.46 Å)", "F": "4 Sr at 2.48 Å [FSr₄ tetrahedron, angles 100 to 114°]"}, "shortest_distances_of_other_pairs_Å": {"Bi–Bi": 3.98}, "lowest_mixture_of_other_formulas": [{"formula": "Sr3Bi2", "space_group": "R-3", "share_of_atoms": 0.833, "formation_energy_eV_per_atom": -1.116, "structure_is_by_analogy": true}, {"formula": "SrF2", "space_group": "Fm-3m", "share_of_atoms": 0.167, "formation_energy_eV_per_atom": -4.284, "structure_is_from": "the Materials Project"}], "energy_above_that_mixture_meV_per_atom": -29}, "notes_on_the_results": {"notes": ["With a gap as narrow as this crystal's, r²SCAN+rVV10 can put the wrong valley lowest, as it does in Ge.", "The relaxed crystal is itself among the listed phases, one built by analogy with a form of Sr₅Bi₃O.", "No moments survive from a start with parallel spins.", "The band gap is direct, at Γ.", "With spin–orbit coupling any gap is at most 0.04 eV."]}, "run_times": {"relaxation_and_ground_state": ["The learned potential PET-MAD, first guess at the structure, which DFT may not use (18 atoms): 12 s on 4 vCPUs (AMD EPYC).", "r²SCAN+rVV10 single point, 3 runs (18 atoms): from 15 s (3×3×3 k-mesh) to 19 s (16 k-points, spin-polarised) on 4 vCPUs (AMD EPYC), summing to 51 s.", "r²SCAN+rVV10 relaxation (18 atoms, 32 k-points, 5 steps): 12 s on 16 vCPUs (AMD EPYC).", "r²SCAN+rVV10 single point with band energies, 2 runs (18 atoms, 75 k-points): 9 s (bands at 7 k-points) and 26 s (bands at 42 k-points) on 16 vCPUs (AMD EPYC).", "r²SCAN+rVV10+SOC single point with band energies (18 atoms, 3×3×3 k-mesh, bands at 8 k-points): 24 s on 16 vCPUs (AMD EPYC).", "Together these used 23 vCPU-minutes."]}}